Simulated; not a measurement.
{"formula": "Li4Ni3Fe3Sn2O16", "space_group": "Cm", "property": "magnetic ground state among collinear orders", "method": {"name": "r²SCAN+U (U = 2.4 eV on Ni and 2.5 eV on Fe)", "program": "dft", "known_error": "On oxides and halides with a U in our tests, it told rightly whether a magnet has a net moment or is an antiferromagnet in 158 of 184, missed measured ordered moments by 0.3 μB on average, and gave an order to 10 of 11 that really have none. Its competing phases and elements may have used any of our builds. Put on one zero, their energies agreed within 0.13 meV per atom in nine of ten, but about one magnetic run in fifty ended in another state."}, "notes": ["The moments are spins alone, and a site's is that within a sphere whose radius is about 0.4 of its atom's shortest bond.", "A label such as Ni2 counts that element's sites, in the structure's order.", "The values with spin–orbit coupling rest on a further run, with no atom moved and the spins started along c. All the others leave it out.", "In our tests on oxides, the gap in r²SCAN with a U missed measured ones by 0.5 eV on average, and was about as often too wide as too narrow."], "caution": "Some of these results are doubtful; see the notes after them.", "values": {"magnetic_order": "ferrimagnetic", "kind_of_order_is_decided_in_this_method": true, "net_moment_μB_per_formula_unit": 12.0, "magnetisation_T": 0.49, "site_moments_μB": {"Ni2": -0.99, "Fe1": 3.38, "Fe2": 3.97, "O1": 0.19, "O2": 0.2, "O3": 0.25, "O4": 0.04, "O5": 0.2, "O6": 0.22, "O8": 0.22, "O10": 0.09, "O11": -0.07, "O12": 0.08}, "with_spin_orbit": {"sizes_of_spin_moments_μB": {"Ni": {"from": 0.03, "to": 0.99}, "Fe": {"from": 3.38, "to": 3.96}, "O": {"from": 0.02, "to": 0.25}}, "net_spin_moment_μB_per_formula_unit": 12.0}, "without_it_on_the_same_k_points": {"sizes_of_spin_moments_μB": {"Ni": {"from": 0.03, "to": 0.99}, "Fe": {"from": 3.38, "to": 3.96}, "O": {"from": 0.02, "to": 0.25}}, "net_spin_moment_μB_per_formula_unit": 12.0}, "list_of_orders": [{"order": "the ground state's order (spins opposed in none of the Ni2–Ni2 pairs at 2.84 Å, none of the Fe2–Fe2 pairs at 2.85 Å, all of the Fe1–Ni2 pairs at 2.89 Å, all of the Fe2–Ni2 pairs at 5.07 Å and none of the Fe1–Fe2 pairs at 5.08 Å)", "energy_meV_per_magnetic_atom": -5.2}, {"order": "spins opposed in none of the Ni2–Ni2 pairs at 2.84 Å, none of the Fe2–Fe2 pairs at 2.85 Å, all of the Fe1–Ni2 pairs at 2.89 Å, all of the Fe2–Ni2 pairs at 5.07 Å and half of the Fe1–Fe2 pairs at 5.08 Å", "energy_meV_per_magnetic_atom": -3.9}, {"order": "spins opposed in none of the Ni2–Ni2 pairs at 2.84 Å, none of the Fe2–Fe2 pairs at 2.85 Å, all of the Fe1–Ni2 pairs at 2.89 Å, none of the Fe2–Ni2 pairs at 5.07 Å and half of the Fe1–Fe2 pairs at 5.08 Å", "energy_meV_per_magnetic_atom": -3.7}, {"order": "spins opposed in all of the Ni2–Ni2 pairs at 2.84 Å, all of the Fe2–Fe2 pairs at 2.85 Å, half of the Fe1–Ni2 pairs at 2.89 Å, none of the Fe2–Ni2 pairs at 5.07 Å and half of the Fe1–Fe2 pairs at 5.08 Å", "energy_meV_per_magnetic_atom": -0.9}, {"order": "parallel spins", "energy_meV_per_magnetic_atom": 0}]}, "structure": {"cell": {"a": 10.268, "b": 5.762, "c": 9.555, "beta": 90.43}, "sites": [["Li", "2a", 0, 0, 0], ["Li", "2a", 0.011, 0, 0.5021], ["Li", "2a", 0.3567, 0, 0.405], ["Li", "2a", 0.6679, 0, 0.9005], ["Ni", "2a", 0.8377, 0, 0.2207], ["Ni", "4b", 0.4243, 0.2471, 0.7207], ["Fe", "2a", 0.179, 0, 0.722], ["Fe", "4b", 0.0921, 0.2532, 0.2213], ["Sn", "2a", 0.3335, 0, 0.9963], ["Sn", "2a", 0.686, 0, 0.4989], ["O", "2a", -0.003, 0, 0.3156], ["O", "2a", 0.1636, 0, 0.1015], ["O", "2a", 0.3557, 0, 0.6177], ["O", "2a", 0.4852, 0, 0.8474], ["O", "2a", 0.5336, 0, 0.3547], ["O", "2a", 0.6827, 0, 0.1132], ["O", "2a", 0.8582, 0, 0.6049], ["O", "2a", 0.997, 0, 0.8139], ["O", "4b", 0.1029, 0.2324, 0.6069], ["O", "4b", 0.2617, 0.2785, 0.3397], ["O", "4b", 0.2551, 0.2211, 0.8403], ["O", "4b", 0.4199, 0.2638, 0.1082]], "relaxed_in": "r²SCAN+U (U = 2.4 eV on Ni and 2.5 eV on Fe)", "starting_structure": "a calculated one from the Materials Project"}, "ground_state": {"method": "r²SCAN+U", "program": "dft", "energy_above_hull_meV_per_atom": 50}, "notes_on_the_results": {"notes": ["By their coarse meshes of k-points, the list's energies can be several meV off.", "Spins are parallel out to 2.85 Å, and opposed in all of the Fe1–Ni2 pairs at 2.89 Å and in none of the Ni2–Ni2 pairs at 2.91 Å.", "This is the lowest state found from 25 collinear starts. The list's distances and energies, per magnetic atom, are from rougher runs with fewer k-points, on the structure relaxed from parallel spins. With the two compared states relaxed and with the full k-points, this state lies 7.9 meV per magnetic atom below parallel spins. The list leaves out further states, from −2.2 up. The atoms that count as magnetic here are 2/3 of the Ni and all of the Fe.", "The electrons with a U may settle in several states, and this is the lowest that a search found in this cell."]}}